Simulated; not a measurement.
{"formula": "Ba8Te4Se3S", "space_group": "R-3m", "property": "band gap", "method": {"name": "HSE06, without phonons or spin–orbit coupling, but for the values that name the coupling", "program": "dft", "known_error": "In our tests on 150 semiconductors to which it gave 1 to 4 eV, HSE06 missed the measured gap by 0.3 eV on average, and was up to about 1 eV too narrow in ionic ones."}, "notes": ["Whether the gap is direct is left open, since the calculated cell is nearly 4 copies of a smaller one, whose bands it folds together.", "The change that spin–orbit coupling makes to the gap is from HSE06 made self-consistent with it.", "In our tests on 16 gaps under 4 eV, HSE06 with the coupling was 0.2 eV narrower than measured on average, and it can be 1 eV narrower in an ionic crystal."], "values": {"band_gap_eV": 2.37, "gap_type": null, "least_direct_gap_eV": null, "band_gap_with_spin_orbit_eV": 2.11}, "structure": {"cell": {"a": 9.579, "c": 23.565}, "sites": [["Ba", "6c", 0, 0, 0.245], ["Ba", "18h", 0.1648, 0.8352, 0.5775], ["Te", "3a", 0, 0, 0], ["Te", "9e", 0.5, 0, 0], ["Se", "9d", 0.5, 0, 0.5], ["S", "3b", 0, 0, 0.5]], "relaxed_in": "r²SCAN+rVV10", "starting_structure": "a calculated one from the Alexandria database"}, "ground_state": {"method": "r²SCAN+rVV10", "program": "dft", "energy_above_hull_meV_per_atom": 19, "band_gap_eV": 1.94, "band_gap_with_spin_orbit_eV": 1.71, "magnetic_order": "none"}, "run_times": {"this_property": ["HSE06 single point with band energies (16 atoms, 16 k-points, bands at 2 k-points): 38 s on 16 vCPUs (AMD EPYC).", "HSE06 single point (16 atoms, 9 k-points): 16 s on 16 vCPUs (AMD EPYC).", "HSE06+SOC single point (16 atoms, 9 k-points): 55 s on 32 vCPUs (AMD EPYC).", "Together these used 44 vCPU-minutes."]}}